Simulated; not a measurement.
{"formula": "ZnSc2VO6", "space_group": "P1", "property": "effective masses", "method": {"name": "r²SCAN+U without spin–orbit coupling or phonons, as the bare bands' conductivity masses, averaged over each edge's carriers at 300 K", "program": "The DFT code and BoltzTraP2 26.3.1"}, "notes": ["A carrier's mass is the harmonic mean over directions.", "The distance to the next band is the least at one k-point, among the states within 0.1 eV of the edge.", "A density-of-states mass is that of one band with both spins which would hold as many carriers.", "The moments are held in their order, which a real crystal may have lost at 300 K. Another order, even of nearly the same energy, can halve or double a heavy mass.", "These masses can depend strongly on the U, and with the same U two codes differed by a quarter in one of our tests. Real carriers in such a crystal may hop as small polarons, which are left out.", "Coordinates of k are in the reciprocal axes of the conventional cell.", "The remaining notes are on the crystal's structure and ground state.", "r²SCAN+U can choose the wrong magnetic order, or give one to a crystal that really has none.", "A U can give moments to a compound with one d electron that really has none, as it does the metal SrVO₃, and VO₂, whose ions really pair."], "caution": "Some of these results are doubtful; see the notes after them.", "structure": {"cell": {"a": 5.155, "b": 5.199, "c": 5.548, "alpha": 91.34, "beta": 117.37, "gamma": 119.05}, "sites": [["Zn", "1a", 0, 0, 0], ["Sc", "1a", 0.4538, 0.2141, 0.6668], ["Sc", "1a", 0.467, 0.7329, 0.1753], ["V", "1a", 0.0479, 0.5213, 0.5556], ["O", "1a", 0.2429, 0.7928, 0.3738], ["O", "1a", 0.2501, 0.9145, 0.8585], ["O", "1a", 0.5307, 0.6151, 0.8437], ["O", "1a", 0.6171, 0.4392, 0.3787], ["O", "1a", 0.9596, 0.3259, 0.8484], ["O", "1a", 0.9642, 0.1485, 0.358]], "relaxed_in": "r²SCAN+U (U = 1 eV on V)", "starting_structure": "a calculated one from the Alexandria database"}, "values": {"electron_mass_mₑ": 4.2, "electron_masses_by_direction_mₑ": {"at 5° from [10−1]": 3.2, "at 15° from [1−11]": 4.0, "at 18° from [111]": 6.1}, "electron_density_of_states_mass_mₑ": 2.3, "effective_density_of_conduction_states_at_300_K_per_cm3": 8.9e+19, "conduction_bottom_at": "zone-boundary point k = (0.5, 0, 0)", "distance_to_the_next_conduction_band_of_its_spin_eV": 0.32, "distance_to_the_conduction_bottom_of_the_other_spin_eV": 0.69, "hole_mass_mₑ": 14, "hole_masses_by_direction_mₑ": {"at 11° from [01−1]": 9.5, "at 16° from [111]": 12, "at 15° from a": 45}, "hole_density_of_states_mass_mₑ": 11, "effective_density_of_valence_states_at_300_K_per_cm3": 9.3e+20, "valence_top_at": "near k = (0.13, 0.17, −0.15)", "distance_to_the_next_valence_band_of_its_spin_eV": 1.38, "distance_to_the_valence_top_of_the_other_spin_eV": 1.42}, "ground_state": {"method": "r²SCAN+U", "program": "dft", "energy_above_hull_meV_per_atom": 45, "magnetic_order": "ferromagnetic"}, "notes_on_the_results": {"notes": ["The gap of these bands, 1.26 eV, is well under HSE06's, 2.85, but HSE06 can overstate the gaps of such compounds, so either may be the nearer."], "on_the_method": {"known_error": "We have no test on magnets or on bands as narrow as its electrons' and holes', whose masses depend strongly on the functional and the U, and whose real carriers often hop as small polarons."}}, "run_times": {"this_property": ["r²SCAN+U single point with band energies, 5 runs (10 atoms, 384 k-points, spin-polarised): from 23 s (bands at 1 k-point) to 53 s (bands at 320 k-points) on 16 vCPUs (AMD EPYC), summing to 3.0 min.", "BoltzTraP2, band interpolation and Boltzmann transport (10 atoms, 3 bands, 513 irreducible k-points): 5 s on 4 vCPUs (Intel Xeon).", "Together these used 49 vCPU-minutes."]}}